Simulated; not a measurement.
{"material": "amorphous La₃₉Hf₃₃Zr₂₈ oxynitride with 43% N", "nominal_atomic_percent": {"Hf": 13.28, "La": 15.69, "N": 25.7, "O": 34.07, "Zr": 11.26}, "how_its_cells_were_made": "The learned potential PET-MAD-S 1.6 cooled 6 melts of about 99 atoms (starting temperature 4400 to 4500 K) at 96 to 98 K/ps, with its pressure corrected to DFT's, to 45% of their starting temperature, and then to 300 K in a few ps. VASP, in r²SCAN+rVV10 without spin, then relaxed each glass's atoms and volume at 0 K. Springs kept the hot anions from pairing. So fast a quench leaves more disorder than a real glass has, and the composition may really crystallise or unmix.", "cells": 6, "density": {"method": "The volume that VASP's r²SCAN+rVV10 gave after the learned potential's quench.", "known_error": "It was 4% from the measured density (root mean square) in 45 oxide glasses and dense films.", "g_per_cm3": 7.08}, "thermal_conductivity": {"method": "Calculated by the harmonic theory of Allen and Feldman, in r²SCAN+rVV10 without spin, by our plane-wave PAW DFT code. That relaxed each cell's atoms again at its volume, to 0.003 eV/Å, and found its force constants by perturbation theory, at 500 eV and Γ. They were interpolated to 4×4×4 wavevectors, with the long-ranged forces of the Born charges. A mode's diffusivity sums its couplings to the others by the heat flux, and we gave that sum's delta function a Gaussian's standard deviation of 0.94 to 1 meV, which is four spacings of the lower half of the modes. The modes have Bose–Einstein statistics, and the structure is frozen at every temperature. Anharmonicity, the long free paths of sound waves, any electrons' heat and a film's interfaces are left out.", "known_error": "It usually reads low, and it failed its check on films. For about 55 bulk oxide glasses at room temperature, it gave a median 0.8 of the measured value, and 0.65 to 1.1 for eight in ten. About a quarter of those were measured as diffusivities, which we multiplied by our own heat capacities. For 19 oxide and nitride films the median was 0.8 too, but that range was 0.5 to 1.6, and it predicted the changes between one laboratory's films no better than assuming none. In–Zn and In–Ga–Zn oxides read 0.45 to 0.75, and no oxide of Hf or Zr could be checked. Other temperatures are nearly unchecked, and the cold values can be much lower still, as Si₃N₄'s was at 100 K.", "numerical_tests": "In tests on three to fourteen oxide cells each, other k-points, a higher cutoff or HSE06 moved the value at 300 K by under 2%. Twice the atoms moved Al₂O₃'s by 2%, and SiO₂'s by −1 ± 8%. VASP's force constants, with our own sum, agreed within 3% in two cells.", "cautions": ["Some of these results are doubtful; see the notes after them."], "at_300_k_w_per_m_k": 0.737, "its_standard_error_over_the_cells": 0.02, "by_cell_at_300_k_w_per_m_k": {"1": 0.786, "2": 0.719, "3": 0.746, "4": 0.667, "5": 0.738, "6": 0.765}, "thermal_diffusivity_at_300_k_mm2_per_s": 0.34, "by_temperature_w_per_m_k": {"100 K": 0.392, "150 K": 0.526, "200 K": 0.622, "250 K": 0.69, "300 K": 0.737, "400 K": 0.794, "500 K": 0.825, "600 K": 0.844}, "notes_on_the_results": {"cautions": ["In cells 1 and 6, the Bragg reflections are near or over our limit for a glass, so there may be some crystalline order.", "In cell 3, some interpolated modes away from Γ are imaginary, and are left out."]}}, "minimum_thermal_conductivity": {"method": "Cahill and Pohl's formula, for comparison, with the speeds of sound from Voigt's averages of VASP's r²SCAN+rVV10 elastic constants. For those a learned potential proposed how the ions follow a strain.", "known_error": "For about 75 oxides and nitrides, the value at 300 K was a median 1.0 times the measured one, and 0.7 to 1.6 for eight in ten. Such cells' Young's moduli average about a fifth under the measured ones, so the speeds are probably a tenth low.", "longitudinal_and_transverse_speeds_km_per_s": [4.69, 2.45], "at_300_k_w_per_m_k": 0.8, "at_high_temperature_w_per_m_k": 0.87}, "thermodynamics": {"method": "Our harmonic sums over the same r²SCAN+rVV10 modes of our DFT code, at constant volume.", "known_error": "They weren't checked against measurements. They leave out anharmonicity, expansion, the glass transition and the configurational entropy.", "heat_capacity_j_per_g_k": {"100 K": 0.142, "150 K": 0.204, "200 K": 0.25, "250 K": 0.283, "300 K": 0.306, "400 K": 0.335, "500 K": 0.351, "600 K": 0.36}, "vibrational_entropy_at_300_k_j_per_k_and_mole_of_atoms": 22.8, "zero_point_energy_mev_per_atom": 60.2}, "vibrations": {"method": "Our sums over the same harmonic r²SCAN+rVV10 modes and Allen–Feldman diffusivities of our DFT code, with the cells pooled. A participation ratio is 1 where all atoms share a mode's energy equally.", "known_error": "They weren't checked against measurements. In four cells of various glasses, VASP's wavenumbers agreed within about 5 cm⁻¹ (root mean square). So small a cell describes the lowest band poorly, and overstates a localised mode's participation ratio.", "columns": ["per cent of the modes", "their mean diffusivity in mm²/s", "per cent of the conductivity at 300 K", "their mean participation ratio at Γ", "per cent of the infrared intensity at Γ, by the Born charges of every cell"], "by_wavenumber_per_cm": {"0 to 50": [2.6, 0.758, 7.2, 0.19, 0.2], "50 to 100": [10.0, 0.471, 17.3, 0.24, 1.1], "100 to 150": [12.2, 0.382, 16.8, 0.28, 2.4], "150 to 200": [9.9, 0.319, 11.0, 0.33, 4.2], "200 to 250": [8.4, 0.237, 6.7, 0.33, 6.0], "250 to 300": [8.2, 0.256, 6.7, 0.32, 12.3], "300 to 350": [7.2, 0.303, 6.6, 0.3, 16.1], "350 to 400": [7.0, 0.326, 6.4, 0.3, 12.9], "400 to 450": [6.9, 0.321, 5.9, 0.29, 14.4], "450 to 500": [6.5, 0.298, 4.8, 0.27, 9.6], "500 to 550": [5.7, 0.304, 3.9, 0.27, 8.2], "550 to 600": [4.6, 0.307, 2.9, 0.26, 5.1], "600 to 650": [3.0, 0.309, 1.7, 0.23, 2.4], "650 to 700": [3.1, 0.257, 1.3, 0.19, 2.4], "700 to 750": [2.6, 0.181, 0.7, 0.14, 1.3], "750 to 800": [1.6, 0.093, 0.2, 0.08, 0.9], "800 to 850": [0.6, 0.025, 0.0, 0.04, 0.4]}}, "dielectric_response": {"method": "Perturbation theory in r²SCAN+rVV10 by our DFT code, on a shifted 2×2×2 mesh, with the ions' part from the harmonic modes at Γ. One soft mode can dominate that part in a cell, so these are medians over every cell.", "known_error": "These weren't themselves checked against measurements. In 356 oxide cells both constants were a median 2% above those of a method in VASP, whose static constant erred by about 25% against measured oxides. That one was 1.6 to 1.8 times too high for five of nine films with much La or Zr, and only 0.4 to 0.6 of the four highest measured constants, those of Nb₂O₅, SrTa₂O₆, LaLuO₃ and a bismuth borate.", "electronic_dielectric_constant": 5.66, "static_dielectric_constant": 26.0, "mean_born_charges_e": {"Hf": 4.52, "La": 4.2, "N": -3.34, "O": -2.73, "Zr": 4.74}}, "run_times": ["r²SCAN+rVV10 relaxation, perturbation theory with a field and Allen–Feldman sums in our DFT code, 6 runs (97 to 102 atoms): 711 to 1,333 s each on 16 vCPUs (AMD EPYC, Intel Xeon)."]}